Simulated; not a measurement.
{"formula": "NdV2O6(IO3)", "space_group": "Pbcm", "property": "effective masses", "method": {"name": "r²SCAN without spin–orbit coupling or phonons, as the bare bands' conductivity masses, averaged over each edge's carriers at 300 K", "program": "Our DFT code and BoltzTraP2 26.3.1"}, "notes": ["A carrier's mass is the harmonic mean over directions.", "The distance to the next band is the least at one k-point, among the states within 0.1 eV of the edge.", "Real 4f levels, which are left out, can lie within the gap, and then take the place of a band edge.", "Values are capped at 50 mₑ. A heavier mass is only rough, and the interpolation's noise can make it far too light.", "Coordinates of k are in the reciprocal axes of the conventional cell.", "The remaining notes are on the crystal's structure and ground state.", "Nd is calculated as trivalent, with its 4f electrons held in the core, so their moment and levels are left out. Its PAW file is pslibrary's, regenerated with an added f projector that was set by agreement with VASP.", "The gap in r²SCAN is usually too narrow, but the 4f levels that are left out, above all Pr's and Tb's, can really lie inside a wide gap, and make the real one narrower still.", "The ground state's values with spin–orbit coupling are our DFT code's without it, plus the changes that VASP finds in r²SCAN, since our DFT code can't add it with our PAW files that hold 4f electrons in the core."], "caution": "Some of these results are doubtful; see the notes after them.", "values": {"electron_mass_mₑ": 5.0, "electron_masses_by_direction_mₑ": {"along c": 1.8, "along a": 39, "along b": "over 50"}, "electron_density_of_states_mass_mₑ": 12, "effective_density_of_conduction_states_at_300_K_per_cm3": 1.1e+21, "conduction_bottom_at": "near k = (0.05, 0, 0.38)", "distance_to_the_next_conduction_band_eV": 0.0, "hole_mass_mₑ": 5.5, "hole_masses_by_direction_mₑ": {"along b": 2.7, "along c": 11, "along a": 12}, "hole_density_of_states_mass_mₑ": 5.9, "effective_density_of_valence_states_at_300_K_per_cm3": 3.6e+20, "valence_top_at": "Γ", "distance_to_the_next_valence_band_eV": 0.0}, "structure": {"cell": {"a": 7.03, "b": 14.463, "c": 7.221}, "sites": [["Nd", "4d", 0.1486, 0.0476, 0.25], ["V", "4c", 0.4645, 0.25, 0], ["V", "4d", 0.1804, 0.7715, 0.25], ["I", "4d", 0.2971, 0.4445, 0.25], ["O", "4c", 0.7397, 0.25, 0], ["O", "4d", 0.0108, 0.6942, 0.25], ["O", "4d", 0.083, 0.8751, 0.25], ["O", "4d", 0.4682, 0.779, 0.25], ["O", "4d", 0.4749, 0.9993, 0.25], ["O", "8e", 0.1741, 0.5109, 0.0704], ["O", "8e", 0.3309, 0.1584, 0.0446]], "relaxed_in": "r²SCAN", "starting_structure": "a measured one from the Crystallography Open Database"}, "ground_state": {"method": "r²SCAN", "program": "our DFT code", "energy_above_hull_meV_per_atom": 0, "magnetic_order_without_4f_moments": "none"}, "notes_on_the_results": {"notes": ["Electrons, whose edge lies at a point near k = (0.05, 0, 0.38): 1.78 mₑ along c, 39.1 along a and 86 along b, with a harmonic mean of 5.02. Their density-of-states mass, with all bands and valleys, is 12.2 mₑ. At the edge's own wavevector, the next band lies 0.02 eV higher. Among the states within 0.1 eV of the edge, that vertical distance falls to zero.", "A check of the slopes at some points suggests that the interpolation makes the electrons about 8% too heavy.", "A check of the slopes at some points suggests that the interpolation makes the holes about 10% too heavy."], "on_the_method": {"known_error": "We have no test on bands as narrow as its electrons' and holes', whose masses depend strongly on the functional, and whose real carriers often hop as small polarons."}}, "run_times": {"this_property": ["Our DFT code, r²SCAN single point with band energies, 7 runs (52 atoms, 18 k-points): from 15 s (bands at 2 k-points) to 4.5 min (bands at 320 k-points) on 16 vCPUs (Intel Xeon), summing to 15 min.", "BoltzTraP2, band interpolation and Boltzmann transport (52 atoms, 18 bands, 607 irreducible k-points): 9 s on 4 vCPUs (AMD EPYC).", "Together these used 4.0 vCPU-hours."]}}